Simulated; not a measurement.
{"subject": "Diffusion of one Zr adatom at a B step (with a triangular microfacet) of Os(0001)", "series": ["Adatoms at a B step (with a triangular microfacet) of Os(0001), in which the adatom changes", "Zr adatoms at a B step (with a triangular microfacet) of metals' close-packed faces, in which the substrate's metal changes"], "substrate": "The cell has Os₁₀₈ and one adatom, in 8.19 × 19.40 Å at 90°, and is 24.8 Å high. It was cut from the hcp crystal (a = 2.731 Å in r²SCAN+rVV10, and r²SCAN+rVV10's c/a of 1.578), with close-packed rows along x, and its lowest 54 atoms are held. The slab is the vicinal (1 0 -1 8) face, whose straight steps have no kinks and lie only four or five rows apart. The clean slab was relaxed in each semilocal method, also from one random shake, which found nothing lower by over 0.02 eV. No other reconstruction was tried, whatever the real face does.", "method": {"r²SCAN+rVV10": "Plane-wave PAW in the DFT code, with a cutoff of 570 eV (the middle of a smooth one), 4 × 2 k-points shifted off Γ, Gaussian smearing of 0.15 eV extrapolated to zero, and a dipole correction. Sites and saddles were run without spin, unless a test of each found a lower magnetic state. Each site and saddle is converged to 0.03 eV/Å on DFT's own forces, and each saddle's DFT curvature along its path is negative or nearly zero, unless a doubt says otherwise. Forces had an SCF tolerance of 1e-6 eV an atom, which is looser than the default. Each energy had the default, and the program's search for lower electronic states.", "PBEsol": "Converged in the same way at its own lattice constant (-0.1%), with a cutoff of 420 eV. Its points began at r²SCAN+rVV10's, and it had no search of its own for other sites or paths.", "RPBE": "Converged in the same way at its own lattice constant (+1.2%), with a cutoff of 420 eV. Its points began at r²SCAN+rVV10's, and it had no search of its own for other sites or paths.", "search": "The learned potential PET-MAD-S v1.6.0, corrected to this case's 38 r²SCAN+rVV10 points, proposed the structures. From 19 unlike places it found 7 sites and traced 6 paths between sites, and 1 exchange with one surface atom, of which DFT followed the lowest if it came within about 0.6 eV of the hops. Every energy here is DFT's, but which sites a saddle joins, and the stability of each point in other directions, rest on that corrected potential.", "left_out": "The energies have no zero-point or thermal part, and no spin–orbit coupling. The cell is neutral, and the surface has no defects but those named."}, "known_errors": ["Against 5 measured barriers along steps, r²SCAN+rVV10's median error is 35% (0.27 eV), and against 10 measured Ehrlich–Schwoebel barriers it is 0.15 eV (120% of their mean size), with 0.68 eV the worst. PBEsol's are 39% and 136%, and RPBE's 30% and 98%. Always guessing the median measured value would err by 18% and 0.05 eV (44%), so both miss our marks. It was noticed afterwards that one measured descent probably counts from a trap at the step's brink. Counted so, r²SCAN+rVV10's median error falls to 0.10 eV (85%), which still misses. Real steps have kinks, at which descent can be easier. On flat faces, mostly of metals, r²SCAN+rVV10's barriers have a median error of 26% against 87 measurements, which misses our mark of 20%.", "Against 26 measured adsorption energies of metal atoms, nearly all on metals, r²SCAN+rVV10's median error is 26% (0.53 eV; always guessing the measured median gives 15%), and it binds too strongly in 21. That misses our mark of 10%.", "A harder search from other starts, begun on another potential, was made for 7 random cases of this sort (1 slower one had not ended, and may do worse). It changed none of 27 barriers by over 0.03 eV, and 1 more had a value in only one of the searches. Rearranged structures are only met by chance, and it met one over 0.1 eV below the usual search's lowest in none of those cases.", "In 4 random cases at steps, one more layer with a finer k-mesh and more vacuum changed barriers by a mean of 0.02 eV (4% of their mean size) and at most 0.05 eV, and adsorption energies by a mean of 0.01 eV (1% or less of their mean size) and at most 0.01 eV. It changed one case's Ehrlich–Schwoebel barriers by more, from +0.09 to -0.06 eV by a hop, and from -0.07 to -0.16 by exchange. Wider terraces weren't tried. "], "meanings": "An adsorption energy is from the clean slab and the free atom, and is negative where the atom binds. The terrace's hop runs along the step, between the first and second rows behind the edge's own. A barrier for descending counts from the lowest site at the brink, or from the terrace's if the brink has none. An Ehrlich–Schwoebel barrier is the descent's saddle less that of the terrace's hop. In an exchange the adatom takes the place of an atom of the edge, and pushes it out to the step's foot. Exchange on the terrace and along the foot isn't covered, though on some (100) faces it is the terrace's easier move.", "energies_eV": {"barrier for hopping on the terrace": {"r²SCAN+rVV10": 0.444, "PBEsol": 0.433, "RPBE": 0.406}, "barrier for hopping along the step's foot": {"r²SCAN+rVV10": 0.44, "PBEsol": 0.44, "RPBE": 0.413}, "barrier for descending by a hop": {"r²SCAN+rVV10": 0.997, "PBEsol": 0.965, "RPBE": 0.867}, "barrier for descending by exchange": {"r²SCAN+rVV10": 1.38, "PBEsol": 1.407, "RPBE": 1.292}, "adsorption energy at the step's foot": {"r²SCAN+rVV10": -7.86, "PBEsol": -8.562, "RPBE": -7.225}}, "agreement_between_methods": ["The barrier for hopping along the step's foot spans 0.027 eV among these 3 methods, or 6% of their mean size.", "The adsorption energy at the step's foot spans 1.337 eV among these 3 methods, or 17% of their mean size.", "Of descent by a hop and descent by exchange, descent by a hop is lower in r²SCAN+rVV10, PBEsol and RPBE.", "They agree on the sign of each energy that more than one of them gives."], "rates_per_second": {"about": "At 25, 100, 250 and 400 °C, for crossing one copy of that saddle from the site that its barrier counts from, by transition-state theory with no tunnelling or recrossing. Every method takes r²SCAN+rVV10's prefactors, which treat the adatom alone, on a held slab, as a quantum harmonic oscillator. The prefactors haven't been checked against measurements, and an error of 0.1 eV in a barrier changes a rate 49-fold at 25 °C and 5.6-fold at 400 °C.", "hopping on the terrace": {"prefactor": "2.5e12, 2.5e12, 2.5e12, 2.5e12 (from vibrations of 2.9, 3.0 and 7.3 THz at the site, and 3.6 and 7.3 THz across the saddle)", "r²SCAN+rVV10": "7.9e4, 2.6e6, 1.3e8, 1.2e9", "PBEsol": "1.2e5, 3.6e6, 1.7e8, 1.4e9", "RPBE": "3.5e5, 8.3e6, 3.1e8, 2.3e9", "fastest_over_slowest": "4.4, 3.3, 2.3, 1.9"}, "hopping along the step's foot": {"prefactor": "2.1e12, 2.1e12, 2.1e12, 2.1e12 (from vibrations of 2.5, 3.8 and 6.2 THz at the site, and 4.8 and 5.9 THz across the saddle)", "r²SCAN+rVV10": "7.8e4, 2.4e6, 1.2e8, 1.1e9", "PBEsol": "7.8e4, 2.4e6, 1.2e8, 1.1e9", "RPBE": "2.2e5, 5.6e6, 2.2e8, 1.7e9", "fastest_over_slowest": "2.9, 2.3, 1.8, 1.6"}, "descending by a hop": {"prefactor": "3.2e12, 3.2e12, 3.1e12, 3.1e12 (from vibrations of 2.9, 3.2 and 7.3 THz at the site, and 3.1 and 6.9 THz across the saddle)", "r²SCAN+rVV10": "4.4e-5, 1.1e-1, 7.8e2, 1.1e5", "PBEsol": "1.5e-4, 2.9e-1, 1.6e3, 1.9e5", "RPBE": "7.0e-3, 6.1e0, 1.4e4, 1.0e6", "fastest_over_slowest": "1.6e2, 57, 18, 9.4"}, "descending by exchange": {"prefactor": "2.5e12, 2.5e12, 2.5e12, 2.5e12 (assumed to be that for hopping on the terrace, so these rates may be tenfold off or more)", "r²SCAN+rVV10": "1.2e-11, 5.8e-7, 1.3e-1, 1.2e2", "PBEsol": "4.2e-12, 2.5e-7, 7.1e-2, 7.4e1", "RPBE": "3.7e-10, 9.0e-6, 9.1e-1, 5.4e2", "fastest_over_slowest": "88, 36, 13, 7.3"}}, "sites_and_saddles_in_r²SCAN+rVV10": {"terrace site": {"nearest_neighbours_A": "2 Os at 2.56, 1 Os at 2.60", "distance_beyond_the_edge's_row_A": -3.84, "height_over_the_edge's_row_A": 2.04, "most_displaced_atom_of_the_slab": "Os, by 0.09 Å", "adatom's_Bader_charge_e": 1.32, "adatom's_Hirshfeld_moment_muB": 0.0, "change_in_the_work_function_eV": -0.8, "atoms_around_the_adatom_A": "Zr 0.00 0.00 0.00; Os 1.42 -0.35 -2.10; Os -1.42 -0.35 -2.10; Os 0.00 2.09 -1.56; Os 0.00 -2.60 -2.65; Os 2.74 2.03 -1.62; Os -2.75 2.03 -1.62; Os 0.00 0.94 -4.00"}, "saddle on the terrace": {"energy_over_the_terrace_site_eV": 0.444, "nearest_neighbours_A": "1 Os at 2.48, 1 Os at 2.52, 1 Os at 2.87", "distance_beyond_the_edge's_row_A": -3.3, "height_over_the_edge's_row_A": 2.07, "most_displaced_atom_of_the_slab": "Os, by 0.09 Å", "adatom's_Bader_charge_e": 1.31, "adatom's_Hirshfeld_moment_muB": 0.0, "change_in_the_work_function_eV": -0.83, "adatom's_rough_share_of_the_motion_along_the_path": 0.96, "atoms_around_the_adatom_A": "Zr 0.00 0.00 0.00; Os 0.45 -0.89 -2.27; Os -0.99 1.56 -1.71; Os 1.77 1.50 -1.69; Os -2.33 -0.84 -2.24; Os 0.40 3.71 -1.28; Os 3.16 -0.83 -2.28"}, "site at the brink": {"energy_over_the_terrace_site_eV": 0.289, "nearest_neighbours_A": "1 Os at 2.56, 2 Os at 2.57", "distance_beyond_the_edge's_row_A": -1.48, "height_over_the_edge's_row_A": 2.04, "most_displaced_atom_of_the_slab": "Os, by 0.11 Å", "adatom's_Bader_charge_e": 1.28, "adatom's_Hirshfeld_moment_muB": 0.0, "change_in_the_work_function_eV": -0.83, "atoms_around_the_adatom_A": "Zr 0.00 0.00 0.00; Os 0.00 1.96 -1.65; Os 1.44 -0.34 -2.10; Os -1.44 -0.34 -2.10; Os -2.74 1.90 -1.64; Os 2.74 1.90 -1.64; Os 0.00 -2.62 -2.65; Os 0.00 0.93 -3.98"}, "saddle of the descent by a hop": {"energy_over_the_terrace_site_eV": 1.286, "nearest_neighbours_A": "2 Os at 2.44", "distance_beyond_the_edge's_row_A": 0.79, "height_over_the_edge's_row_A": 1.87, "most_displaced_atom_of_the_slab": "Os, by 0.09 Å", "adatom's_Bader_charge_e": 1.14, "adatom's_Hirshfeld_moment_muB": 0.0, "change_in_the_work_function_eV": -0.89, "adatom's_rough_share_of_the_motion_along_the_path": 0.99, "atoms_around_the_adatom_A": "Zr 0.00 0.00 0.00; Os 1.44 -0.35 -1.94; Os -1.44 -0.35 -1.94; Os 0.00 -2.53 -2.46; Os 0.00 1.06 -3.73; Os -2.74 -2.56 -2.49; Os 2.74 -2.56 -2.49"}, "saddle of the descent by exchange": {"energy_over_the_terrace_site_eV": 1.669, "nearest_neighbours_A": "1 Os at 2.46, 1 Os at 2.61, 1 Os at 2.71", "distance_beyond_the_edge's_row_A": -0.59, "height_over_the_edge's_row_A": 1.47, "most_displaced_atom_of_the_slab": "Os, by 1.42 Å, with its neighbours 1 Zr at 2.46, 1 Os at 2.47, 1 Os at 2.63 Å", "adatom's_Bader_charge_e": 1.39, "adatom's_Hirshfeld_moment_muB": -0.06, "cell's_moment_muB": 1.18, "change_in_the_work_function_eV": -0.63, "adatom's_rough_share_of_the_motion_along_the_path": 0.32, "atoms_around_the_adatom_A": "Zr 0.00 0.00 0.00; Os -0.41 2.24 -0.94; Os 1.33 -1.36 -1.78; Os -1.55 -1.34 -1.78; Os 2.67 0.91 -1.25; Os -2.80 0.98 -1.29; Os -0.12 -0.03 -3.64; Os 1.20 2.31 -3.01; Os -1.51 2.32 -3.15"}, "site at the step's foot": {"nearest_neighbours_A": "1 Os at 2.62, 2 Os at 2.70, 2 Os at 2.85", "distance_beyond_the_edge's_row_A": 2.49, "height_over_the_edge's_row_A": 0.06, "most_displaced_atom_of_the_slab": "Os, by 0.08 Å", "adatom's_Bader_charge_e": 1.42, "adatom's_Hirshfeld_moment_muB": 0.0, "change_in_the_work_function_eV": -0.41, "atoms_around_the_adatom_A": "Zr 0.00 0.00 0.00; Os 0.00 -1.05 -2.40; Os 1.40 1.30 -1.91; Os -1.40 1.29 -1.91; Os -1.39 -2.42 -0.57; Os 1.39 -2.42 -0.57; Os 2.73 -1.00 -2.32; Os -2.73 -1.00 -2.32; Os 0.00 3.62 -1.44"}, "saddle along the step's foot": {"energy_over_the_terrace_site_eV": -0.292, "nearest_neighbours_A": "1 Os at 2.49, 1 Os at 2.50, 2 Os at 2.97", "distance_beyond_the_edge's_row_A": 2.43, "height_over_the_edge's_row_A": 0.2, "most_displaced_atom_of_the_slab": "Os, by 0.09 Å", "adatom's_Bader_charge_e": 1.43, "adatom's_Hirshfeld_moment_muB": 0.0, "change_in_the_work_function_eV": -0.5, "adatom's_rough_share_of_the_motion_along_the_path": 0.98, "atoms_around_the_adatom_A": "Zr 0.00 0.00 0.00; Os 0.00 1.39 -2.07; Os 0.00 -2.40 -0.69; Os 1.36 -0.93 -2.47; Os -1.37 -0.93 -2.47; Os 2.74 -2.33 -0.72; Os -2.74 -2.33 -0.72; Os 2.75 1.37 -2.07; Os -2.75 1.37 -2.07"}}, "clean_surface": {"work_function_eV": {"r²SCAN+rVV10": 5.12, "PBEsol": 5.12, "RPBE": 4.86}}, "free_atom": {"moment_muB": {"r²SCAN+rVV10": 4.0, "PBEsol": 4.0, "RPBE": 2.0}, "note": "Each is that method's lowest state, while the real atom has 2 unpaired electrons (by ASE's table)."}, "run_times": ["r²SCAN+rVV10 relaxation of a bulk metal in the DFT code (2 atoms): 18 s on 8 vCPUs (AMD EPYC).", "r²SCAN+rVV10 relaxation of a clean slab (108 atoms): 79 s on one H100.", "search for sites and paths on the learned potential PET-MAD-S v1.6.0 (109 atoms): 493 s on 8 vCPUs (AMD EPYC).", "r²SCAN+rVV10 single points that steer the search in the DFT code, 6 runs (109 atoms): 27 to 51 s each on one H100.", "search for sites and paths on the learned potential PET-MAD-S v1.6.0, corrected to the DFT points so far, 2 runs (109 atoms): 311 to 519 s each on 8 vCPUs (AMD EPYC, Intel Xeon).", "r²SCAN+rVV10 points that settle a minimum, and its search for lower states, in the DFT code, 3 runs (109 atoms): 110 to 126 s each on one H100.", "r²SCAN+rVV10 points that settle a saddle, and its search for lower states, in the DFT code, 4 runs (109 atoms): 123 to 389 s each on one H100.", "r²SCAN+rVV10 single point of a clean slab, with the search for lower states, in the DFT code (108 atoms): 69 s on one H100.", "r²SCAN+rVV10 states of a free atom in the DFT code (1 atoms): 752 s on 8 vCPUs (AMD EPYC).", "r²SCAN+rVV10 single points for the adatom's vibrations in the DFT code, 6 runs (109 atoms): 38 to 46 s each on one H100.", "PBEsol relaxation of a bulk metal in the DFT code (2 atoms): 9 s on 8 vCPUs (AMD EPYC).", "PBEsol relaxation of a clean slab, 2 runs (108 atoms): 11 to 28 s each on one H100.", "PBEsol single point of a clean slab, with the search for lower states, in the DFT code (108 atoms): 27 s on one H100.", "PBEsol states of a free atom in the DFT code (1 atoms): 100 s on 8 vCPUs (AMD EPYC).", "PBEsol points that settle a minimum, and its search for lower states, in the DFT code, 3 runs (109 atoms): 39 to 46 s each on one H100.", "PBEsol points that settle a saddle, and its search for lower states, in the DFT code, 4 runs (109 atoms): 41 to 92 s each on one H100.", "RPBE relaxation of a bulk metal in the DFT code (2 atoms): 9 s on 8 vCPUs (AMD EPYC).", "RPBE relaxation of a clean slab, 2 runs (108 atoms): 10 to 28 s each on one H100.", "RPBE single point of a clean slab, with the search for lower states, in the DFT code (108 atoms): 32 s on one H100.", "RPBE states of a free atom in the DFT code (1 atoms): 22 s on 8 vCPUs (AMD EPYC).", "RPBE points that settle a minimum, and its search for lower states, in the DFT code, 3 runs (109 atoms): 37 to 58 s each on one H100.", "RPBE points that settle a saddle, and its search for lower states, in the DFT code, 4 runs (109 atoms): 43 to 83 s each on one H100."]}